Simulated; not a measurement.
{"formula": "Sr2MgSi2O7", "space_group": "P-42_1m", "property": "an insulator's quasiparticle gap, as photoemission measures it", "method": {"name": "G₀W₀, starting from the crystal as relaxed in r²SCAN", "program": "dft", "settings": {"start": "r²SCAN"}, "as_run": ["G₀W₀ from r²SCAN, by the DFT code, on the structure that r²SCAN relaxed in the DFT code, with the screening's full dependence on frequency and without spin–orbit coupling or phonons."], "by_quantity": ["band gap, least direct gap: G₀W₀ from r²SCAN"], "in_general": "One step of many-body perturbation theory corrects a starting functional's band edges for screened exchange and correlation. Excitons, phonons and spin–orbit coupling, which usually lower absorption edges, are left out. Started from r²SCAN it averaged 0.1 eV above 24 simple solids' measured gaps, and started from HSE06 0.3, scattering by 0.2. From r²SCAN, shallow filled d levels left gaps too narrow, by 1.4 eV in CuCl and 0.5 in ZnO, probably partly because our basis is incomplete. The DFT code calculates the quasiparticle levels. Our own scripts extrapolate them in plane waves and k-points, interpolate the corrections onto the crystal's denser bands, and for heavy atoms may estimate spin–orbit coupling from its effect in r²SCAN.", "caveats": ["Leaving out phonons usually makes such a gap too wide, but G₀W₀ itself can fall short here, and the two errors then partly cancel: against measured gaps with the phonons' narrowing removed, G₀W₀ from r²SCAN was 0.3 eV too narrow in MgO and 0.9 in LiF.", "Those differ slightly, which adds to the error of any difference between the runs, and can by itself fail a check."]}, "notes": ["G₀W₀ from r²SCAN, by the DFT code, on the structure that r²SCAN relaxed in the DFT code, with the screening's full dependence on frequency and without spin–orbit coupling or phonons."], "structure": {"cell": {"a": 8.013, "c": 5.163}, "sites": [["Sr", "4e", 0.1653, 0.6653, 0.492], ["Mg", "2a", 0, 0, 0], ["Si", "4e", 0.3613, 0.8613, 0.0561], ["O", "2c", 0, 0.5, 0.8369], ["O", "4e", 0.3601, 0.8601, 0.7454], ["O", "8f", 0.0794, 0.1899, 0.8019]], "relaxed_in": "r²SCAN", "starting_structure": "a measured one from the Crystallography Open Database"}, "values": {"band_gap_by_G₀W₀_from_r²SCAN_in_eV": 7.73, "least_direct_gap_by_G₀W₀_from_r²SCAN_in_eV": 8.06, "excess_of_the_least_direct_gap_over_the_band_gap_by_G₀W₀_from_r²SCAN_in_eV": 0.33}, "notes_on_the_results": {"notes": ["Band gap by G₀W₀: 7.73 eV, indirect, from Z to Γ. The least direct gap is 8.06 eV, at Γ.", "In r²SCAN, G₀W₀'s two edge states lie 5.26 eV apart. With bare exact exchange in place of r²SCAN's exchange and correlation they would lie 14.6 eV apart, so screening takes back 6.9 eV. The quasiparticles' weights Z are 0.80 at the top and 0.87 at the bottom.", "Convergence: 16 k-points, with the screening and the empty bands cut off at 100 eV, give an unconverged 7.12 eV. Extrapolating the mesh, from 8 and 16 points, changes that by −0.01 eV. Extrapolating the basis, by runs with harder PAW files and cutoffs of up to 260 eV on a coarser mesh, and by a remainder that is fitted to higher cutoffs in small cells, changes it by +0.62 eV. The numerical error is about ±0.10 eV, mostly from the basis.", "Leaving out phonons usually makes such a gap too wide, but G₀W₀ itself can fall short here, and the two errors then partly cancel: against measured gaps with the phonons' narrowing removed, G₀W₀ from r²SCAN was 0.3 eV too narrow in MgO and 0.9 in LiF. Spin–orbit coupling changes r²SCAN's gap by under 0.02 eV."], "on_the_method": {"caveats": ["The numerical error is about ±0.10 eV, mostly from the basis."], "uncertainty_of_the_calculation": {"band gap": "0.1 eV"}}}, "run_times": {"this_calculation": ["G₀W₀@r²SCAN quasiparticle energies with their ground state, 3 runs (24 atoms, 833 bands, 100 eV screening cutoff): from 12 s (2 k-points) to 83 s (16 k-points) on 4 vCPUs (AMD EPYC), summing to 2.3 min.", "G₀W₀@r²SCAN quasiparticle energies with their ground state, 2 runs (24 atoms, 2 k-points): 92 s (890 bands, 105 eV screening cutoff) and 20 min (1,676 bands, 165 eV screening cutoff) on 4 vCPUs (AMD EPYC).", "G₀W₀@r²SCAN quasiparticle energies with their ground state (24 atoms, 2 k-points, 3,236 bands, 260 eV screening cutoff): 21 min on 16 vCPUs (Intel Xeon).", "r²SCAN single point with band energies (24 atoms, 24 k-points, bands at 2 k-points): 7 s on 4 vCPUs (AMD EPYC).", "r²SCAN+SOC single point with band energies (24 atoms, 24 k-points, with a search for the band edges over many further k-points): 21 s on 16 vCPUs (AMD EPYC).", "Together these used 7.3 vCPU-hours."]}}